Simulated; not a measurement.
{"formula": "Tl2TiO3", "space_group": "Pnma", "property": "Raman spectrum", "method": {"name": "harmonic modes at Γ, from force constants, Born charges and Raman tensors by perturbation theory in r²SCAN, with Placzek's formula for a powder's areas at 532 nm and 300 K, off resonance", "program": "The DFT code, with our own scripts for the modes, their symmetries and their areas", "known_error": "In our tests on 40 insulators, half of 110 measured Raman lines were met within 1.4%, and nine in ten within 7%; the line of largest area was the one that is measured strongest in 8 of 10 crystals (whose spectra we took from memory), and no efficiency was set against a measured one."}, "notes": ["Strongest means of largest area. Widths aren't calculated, and a narrow line may stand taller.", "Only a few kinds of bond are examined in naming a mode's motion, so it may also stretch others.", "The vibrations are calculated without spin–orbit coupling, which can shift them with such heavy atoms.", "The remaining notes are on the crystal's structure and ground state.", "The gap in r²SCAN is typically 20 to 30% too narrow, by our tests.", "With spin–orbit coupling a gap in r²SCAN is usually too narrow, so it needn't be nearer the real one than the gap without."], "caution": "Some of these results are doubtful; see the notes after them.", "values": {"lines_allowed_by_symmetry": 36, "strongest_line_cm-1": 783, "strongest_line_percent_of_area": 20, "strongest_line_efficiency_1e-9_per_cm_per_sr": 440, "total_efficiency_1e-9_per_cm_per_sr": 2200, "lines": [{"frequency_cm-1": 21, "symmetry": "Ag", "area_percent_of_strongest": null, "kinetic_energy_and_motion": "Tl 90%"}, {"frequency_cm-1": 28, "symmetry": "B2g", "area_percent_of_strongest": null, "kinetic_energy_and_motion": "Tl 94%"}, {"frequency_cm-1": 36, "symmetry": "B1g", "area_percent_of_strongest": null, "kinetic_energy_and_motion": "Tl 99%"}, {"frequency_cm-1": 39, "symmetry": "B3g", "area_percent_of_strongest": null, "kinetic_energy_and_motion": "Tl 99%"}, {"frequency_cm-1": 39, "symmetry": "Ag", "area_percent_of_strongest": null, "kinetic_energy_and_motion": "Tl 96%"}, {"frequency_cm-1": 47, "symmetry": "B3g", "area_percent_of_strongest": null, "kinetic_energy_and_motion": "Tl 100%"}, {"frequency_cm-1": 50, "symmetry": "B1g", "area_percent_of_strongest": null, "kinetic_energy_and_motion": "Tl 99%"}, {"frequency_cm-1": 54, "symmetry": "B2g", "area_percent_of_strongest": "<1", "kinetic_energy_and_motion": "Tl 95%"}, {"frequency_cm-1": 55, "symmetry": "Ag", "area_percent_of_strongest": 28, "kinetic_energy_and_motion": "Tl 95%"}, {"frequency_cm-1": 69, "symmetry": "B2g", "area_percent_of_strongest": 6, "kinetic_energy_and_motion": "Tl 95%"}, {"frequency_cm-1": 84, "symmetry": "B2g", "area_percent_of_strongest": 2, "kinetic_energy_and_motion": "Tl 98%"}, {"frequency_cm-1": 91, "symmetry": "Ag", "area_percent_of_strongest": 39, "kinetic_energy_and_motion": "O 72%, Ti 15%"}, {"frequency_cm-1": 97, "symmetry": "Ag", "area_percent_of_strongest": 72, "kinetic_energy_and_motion": "Tl 95%"}, {"frequency_cm-1": 120, "symmetry": "B2g", "area_percent_of_strongest": 1, "kinetic_energy_and_motion": "O 75%, Ti 18%"}, {"frequency_cm-1": 181, "symmetry": "B3g", "area_percent_of_strongest": 9, "kinetic_energy_and_motion": "Ti 63%, O 35%"}, {"frequency_cm-1": 183, "symmetry": "B1g", "area_percent_of_strongest": 27, "kinetic_energy_and_motion": "Ti 64%, O 35%"}, {"frequency_cm-1": 202, "symmetry": "B2g", "area_percent_of_strongest": 17, "kinetic_energy_and_motion": "O 88%"}, {"frequency_cm-1": 216, "symmetry": "Ag", "area_percent_of_strongest": 15, "kinetic_energy_and_motion": "O 78%, Ti 16%"}, {"frequency_cm-1": 239, "symmetry": "Ag", "area_percent_of_strongest": 23, "kinetic_energy_and_motion": "O 69%, Ti 28%"}, {"frequency_cm-1": 246, "symmetry": "B1g", "area_percent_of_strongest": 8, "kinetic_energy_and_motion": "O 93%"}, {"frequency_cm-1": 247, "symmetry": "B3g", "area_percent_of_strongest": 54, "kinetic_energy_and_motion": "O 94%"}, {"frequency_cm-1": 268, "symmetry": "B1g", "area_percent_of_strongest": 16, "kinetic_energy_and_motion": "O 72%, Ti 28%"}, {"frequency_cm-1": 269, "symmetry": "B3g", "area_percent_of_strongest": "<1", "kinetic_energy_and_motion": "O 71%, Ti 29%"}, {"frequency_cm-1": 271, "symmetry": "B2g", "area_percent_of_strongest": "<1", "kinetic_energy_and_motion": "O 61%, Ti 38%"}, {"frequency_cm-1": 284, "symmetry": "Ag", "area_percent_of_strongest": 3, "kinetic_energy_and_motion": "O 75%, Ti 22%"}, {"frequency_cm-1": 300, "symmetry": "B2g", "area_percent_of_strongest": "<1", "kinetic_energy_and_motion": "Ti 56%, O 41%"}, {"frequency_cm-1": 376, "symmetry": "Ag", "area_percent_of_strongest": 24, "kinetic_energy_and_motion": "Ti 52%, O 48%"}, {"frequency_cm-1": 415, "symmetry": "B2g", "area_percent_of_strongest": "<1", "kinetic_energy_and_motion": "O 78%, Ti 20%"}, {"frequency_cm-1": 513, "symmetry": "B2g", "area_percent_of_strongest": "<1", "kinetic_energy_and_motion": "O 100%; stretches Ti–O"}, {"frequency_cm-1": 513, "symmetry": "Ag", "area_percent_of_strongest": 21, "kinetic_energy_and_motion": "O 100%; stretches Ti–O"}, {"frequency_cm-1": 619, "symmetry": "Ag", "area_percent_of_strongest": 5, "kinetic_energy_and_motion": "O 61%, Ti 39%; stretches Ti–O"}, {"frequency_cm-1": 656, "symmetry": "B1g", "area_percent_of_strongest": 25, "kinetic_energy_and_motion": "O 98%; stretches Ti–O"}, {"frequency_cm-1": 656, "symmetry": "B3g", "area_percent_of_strongest": "<1", "kinetic_energy_and_motion": "O 98%; stretches Ti–O"}, {"frequency_cm-1": 678, "symmetry": "B2g", "area_percent_of_strongest": 6, "kinetic_energy_and_motion": "O 66%, Ti 34%; stretches Ti–O"}, {"frequency_cm-1": 783, "symmetry": "Ag", "area_percent_of_strongest": 100, "kinetic_energy_and_motion": "O 81%, Ti 19%; stretches Ti–O"}, {"frequency_cm-1": 787, "symmetry": "B2g", "area_percent_of_strongest": "<1", "kinetic_energy_and_motion": "O 80%, Ti 20%; stretches Ti–O"}], "optical_modes_by_where_symmetry_allows_them": {"Raman": "12Ag + 6B1g + 12B2g + 6B3g", "infrared": "11B1u + 5B2u + 11B3u", "neither Raman nor infrared": "6Au"}, "mean_electronic_permittivity": 5.13}, "structure": {"cell": {"a": 12.559, "b": 3.793, "c": 9.744}, "sites": [["Tl", "4c", 0.1019, 0.25, 0.1393], ["Tl", "4c", 0.1538, 0.25, 0.7628], ["Ti", "4c", 0.4037, 0.25, 0.9645], ["O", "4c", 0.0546, 0.25, 0.4617], ["O", "4c", 0.3036, 0.25, 0.0937], ["O", "4c", 0.3448, 0.25, 0.7938]], "relaxed_in": "r²SCAN", "starting_structure": "a calculated one from the Materials Project"}, "ground_state": {"method": "r²SCAN", "program": "dft", "energy_above_hull_meV_per_atom": 0, "magnetic_order": "none"}, "notes_on_the_results": {"notes": ["Its lines under 50 cm⁻¹ aren't counted among the strongest, in the shares or in the efficiencies. They lie close to the laser's own line, and their areas go nearly as the inverse square of an unsure frequency. As calculated, and in percent of the strongest line above 50 cm⁻¹, those areas are 46 at 21, 20 at 28, under 1 at 36, 1 at 39, 30 at 39, 47 at 47 and 34 at 50 cm⁻¹.", "The line at 97 cm⁻¹ is 72% as strong as the strongest, so the calculation's error could make them change places.", "In the vibration at 783 cm⁻¹, with the largest move of an atom taken as 0.1 Å, the first-order changes of length include −0.03 to +0.13 Å for Ti–O (1.78 to 2.03 Å long, and changing most at 1.78) and −0.08 to −0.03 Å for Tl–O (2.42 to 2.57 Å long, and changing most at 2.57).", "For the three strongest lines above 50 cm⁻¹, the sites with at least 15% of the kinetic energy are: O2 (52%), O3 (28%) and Ti (19%) in the Ag line at 783 cm⁻¹; Tl1 (50%) and Tl2 (44%) in the Ag line at 97 cm⁻¹; O3 (55%) and O2 (39%) in the B3g line at 247 cm⁻¹. An element's sites are numbered in the structure's order.", "With a least direct gap of only 2.38 eV in r²SCAN, the Raman strengths are rough, and in our test a gap of 1.2 eV gave ZnO the wrong strongest line. They grow fast as a gap narrows, so any error in the gap shows in them, and a laser of 2.33 eV that is near the real gap, or above it, gives other strengths, by resonance.", "A separate calculation of its harmonic spectrum, by frozen waves, found no imaginary mode at its own wavevectors."]}, "run_times": {"this_property": ["r²SCAN DFPT Γ-point phonons, permittivity and Born charges with their ground state (24 atoms, 40 k-points, further k-points of its own for the field's response): 1.9 min on 16 vCPUs (Intel Xeon).", "r²SCAN DFPT Raman tensors and χ⁽²⁾ with their ground state (24 atoms, 36 k-points, 63-point k-mesh for the density and further k-points of its own for the field's response): 93 s on 16 vCPUs (AMD EPYC).", "Together these used 56 vCPU-minutes."]}}